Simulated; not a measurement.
{"formula": "MgSeO4", "space_group": "Cmcm", "property": "point defect", "of": {"defect": "Mg vacancy"}, "method": {"name": "r²SCAN supercell at one k-point, searched from several starting structures in PBEsol, corrected for its size, and set against HSE06's band edges", "program": "VASP 6.6.1, with our DFT code for the band edges and the permittivity, and pydefect 0.10.1 for the correction", "known_error": "This sort of defect wasn't checked systematically, but donors' levels deeper than 0.1 eV were 0.4 eV from measured ones on average, and anion vacancies' 0.6 eV, and localised holes were up to 0.8 eV too deep; formation energies were 0.5 eV off for Schottky and Frenkel pairs, nearly all in halides, and a like calculation of neutral oxygen vacancies was 0.8 eV off."}, "notes": ["Charges from +4 to −2 were calculated, in a supercell of 96 atoms whose images lie 10.9 Å apart. There, at one mean-value k-point, away from Γ, VASP relaxed 38 defect structures with PBEsol, and then, with r²SCAN, the best at each charge that the defect held. A relaxation stops, often at its first step in the second functional, once it is predicted to gain under 4 meV more in the first or 8 meV in the second, and that gain is counted. One that runs out of steps may have up to 50 meV left. The size correction (after Kumagai and Oba) uses a static permittivity of 5.5 to 9.4 by axis.", "At a charge of 0 or above, the vacancy's holes can bond the anions around it in many ways. So further starting structures brought those anions together, or moved one towards the empty site. The most promising new structures, if any, were also relaxed in r²SCAN, and count where it finds them clearly lower. A still lower one isn't ruled out.", "The remaining notes are on the crystal's structure and ground state.", "The gap in r²SCAN is typically 20 to 30% too narrow, by our tests."], "caution": "Some of these results are doubtful; see the notes after them.", "values": {"host_band_gap_eV": 5.34, "stable_charges": null, "transition_levels": [{"charges": "+2/0", "above_valence_band_eV": null, "below_conduction_band_eV": null}, {"charges": "0/-1", "above_valence_band_eV": null, "below_conduction_band_eV": null}, {"charges": "-1/-2", "above_valence_band_eV": 2.5, "below_conduction_band_eV": 2.84, "kind": "hole localised at the defect"}], "formation_energy_with_fermi_level_at_valence_band_top_eV": {"+2": null, "0": null, "-1": 5.13, "-2": 7.63}, "formation_energy_with_fermi_level_in_mid_gap_eV": 2.29, "growth_for_these_energies": {"chemical_potentials_from_elements_at_0_K_eV": {"Mg": -6.14}, "in_equilibrium_with": ["solid MgSeO₃ (structure by analogy)", "solid MgSe₂O₅ from the Materials Project"]}, "opposite_growth": {"chemical_potentials_from_elements_at_0_K_eV": {"Mg": -5.5}, "in_equilibrium_with": ["solid MgSeO₃ (structure by analogy)", "solid MgO from the Materials Project"], "adds_to_formation_energy_eV": 0.64}, "unpaired_electrons": {"+2": 2, "0": 2, "-1": 1, "-2": 0}, "capture_of_a_carrier": {"charge_before": -1, "captures": "electron", "zero_phonon_line_eV": 2.84, "relaxation_energy_eV": 1.27, "mean_phonon_energy_meV": 82, "huang_rhys_factor": 15.5, "classical_barrier_to_nonradiative_capture_eV": 0.48, "emission_peak_if_radiative_eV": 1.57, "emission_width_at_300_K_eV": 0.79}}, "structure": {"cell": {"a": 5.441, "b": 8.197, "c": 6.504}, "sites": [["Mg", "4a", 0, 0, 0], ["Se", "4c", 0, 0.3517, 0.25], ["O", "8f", 0, 0.2444, 0.0406], ["O", "8g", 0.2472, 0.4717, 0.25]], "relaxed_in": "r²SCAN", "starting_structure": "a calculated one from the Materials Project"}, "ground_state": {"method": "r²SCAN", "program": "our DFT code", "energy_above_hull_meV_per_atom": 0, "magnetic_order": "none"}, "notes_on_the_results": {"notes": ["Aligned by the mean electrostatic potential, HSE06's valence-band top lies 0.88 eV below r²SCAN's, and its conduction-band bottom 0.48 eV above r²SCAN's, whose gap is 3.99 eV with the supercell's settings. Unless it is said below, a deep level stays put while those edges move, so its depth changes by that edge's shift.", "The level (0/−1) isn't settled, since if the localised hole comes out too deep, it comes out too near the valence band. At the level (−1/−2) the hole is localised on a single O (one with 1 Se neighbour). Its energy is taken from the orbital that it empties, in the distorted cell with that orbital filled, since r²SCAN would spread it out, and moves with the valence-band top from r²SCAN to HSE06.", "At a charge of −2, its 6 nearest O (at first 2.02 to 2.14 Å away) move about 0.15 Å outwards. At a charge of 0, with two unpaired electrons and 50% of the atoms' spin on two O, its 6 nearest O (at first 2.02 to 2.14 Å away) move about 0.15 Å outwards. At a charge of +2, with two unpaired electrons and 83% of the atoms' spin on four O, one O atom nearby moves 1.0 Å, and then has 1 O at 1.43 Å, while one other O atom moves 1.0 Å. At a charge of −1 the defect has the localised hole. 74% of its orbital is on one O, with 6% on another O nearby. The first O's bond to Se, of 1.60 Å, lengthens by 0.12 Å. Farther out, two O at 2.77 Å move most, by 0.17 Å inwards.", "By these energies the crystal can't form from O₂ at 1000 K and 1 bar (−1.10 eV for O), so the growth that needs the least of that gas is taken, whether or not it is the best.", "At a charge of −1 the defect can capture an electron from the conduction-band bottom, which frees 2.84 eV. The atoms then move, by 2.0 amu^½ Å in mass-weighted distance, and give 1.27 eV to phonons, so the emission peaks at 1.57 eV. Of that relaxation, 0.37 eV is the correction for the cell's size, mostly for the ions' polarisation beyond it. The motion and its forces are only those within the cell. By the forces that set off that motion, the phonons' mean energy is 82 meV, and so the Huang–Rhys factor is 16. That makes the band 0.76 eV wide at half its height in the cold, and 0.79 eV at 300 K. The two states' parabolas cross 0.48 eV up, which is the classical barrier to capture without light. Any error in HSE06's gap passes into these energies. Stiff modes rule the phonons' mean energy, so the Huang–Rhys factor is a lower bound. The electron is taken from its band's edge, though by this method it first traps itself in this crystal, by 0.80 eV, which would lower the zero-phonon line by as much. In our tests in GaN, this method's emission peaks were 0.15 to 0.9 eV too low.", "This method gives each carrier all of its band edge's move from r²SCAN to HSE06, or none of it, though a carrier may really take a part. Carriers that several atoms near the defect share are given none, which may leave the calculated state too low at a charge of +2, +1 and 0. So the energy at a charge of +2, +1 or 0 turns on that, and isn't settled. That leaves the list of stable charges and the levels (+2/0) and (0/−1) unsettled.", "By this method a hole also traps itself in the perfect crystal, by 0.73 eV, so no more than the rest of its depth binds it to the defect.", "These numbers aren't settled, and are only for information. The charges that came out stable are +2, 0, −1 and −2. With the Fermi level at the valence-band top, the formation energy came out at 3.96 eV at a charge of +2, 4.18 eV at +1 and 4.17 eV at 0. Counted from the valence-band top, the runs put the level (+2/0) at 0.10 eV and the level (0/−1) at 0.96 eV.", "With the Fermi level less than 1.53 eV below the conduction-band bottom its energy is below zero, so it would form until it had pushed the Fermi level back.", "By this method, the last hole at a charge of +2 is bound hardly more deeply, if at all, than one that traps itself in the perfect crystal, which gains 0.73 eV with its self-interaction avoided. So it may belong or pass to the host, and that charge may not be stable. Each charge's spin was chosen at a k-point that splits degenerate levels, and in PBEsol unless another came close there, so a higher one may be the true one. Only the nearest neighbours are listed, so longer bonds may be left out. HSE06 often makes so wide a gap too narrow, by a few tenths of an eV or, in the widest, by over 2 eV, so levels may lie further from one edge or both than is given, and one just inside the true gap may be missed. The edges' error also passes into the formation energies of charged states, and of those with a shallow or localised carrier."]}, "run_times": {"this_property": ["Our DFT code, r²SCAN single point (12 atoms, 60 k-points): 7 s on 4 vCPUs (AMD EPYC).", "Our DFT code, HSE06 single point with band energies (12 atoms, 45 k-points, bands at 2 k-points): 25 s on 16 vCPUs (AMD EPYC).", "Our DFT code, r²SCAN single point with band energies (12 atoms, 180 k-points, bands at 4 k-points): 11 s on 4 vCPUs (AMD EPYC).", "Our DFT code, r²SCAN DFPT Γ-point phonons, permittivity and Born charges with their ground state (12 atoms, 60 k-points, further k-points of its own for the field's response): 22 s on 16 vCPUs (AMD EPYC).", "pydefect, finite-size charge corrections, 38 runs: 2 to 6 s each on 4 vCPUs, summing to 1.9 min.", "Its runs, timed or not, include those on the perfect crystal, and any on an element, but not those behind its hull of competing phases."]}}